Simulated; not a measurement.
{"formula": "MgTi2", "space_group": "I4/mmm", "property": "Bader charges", "method": {"name": "r²SCAN, with Bader's analysis of the density", "program": "our DFT code", "known_error": "In our tests on over 100 crystals, our DFT code's and VASP's mean charges of an element differed by 0.01 e in the median, and by about 0.3 e at most, in perchlorates, where our DFT code's match a calculation with all the electrons."}, "notes": ["A Bader charge is not an oxidation state: in a salt it's usually smaller, and in an alloy it also counts how the atoms share the space.", "Our own script averages the atoms' charges, and gives any maximum of the density on a bond between two like atoms of a non-metal or metalloid to those atoms.", "Electrons between the atoms, as in an electride, count as an atom's unless the density has a maximum there."], "caution": "Some of these results are doubtful; see the notes after them.", "structure": {"cell": {"a": 2.842, "c": 13.979}, "sites": [["Mg", "2a", 0, 0, 0], ["Ti", "4e", 0, 0, 0.3195]], "relaxed_in": "r²SCAN", "starting_structure": "a calculated one from the Open Quantum Materials Database"}, "values": {"mean_charges_e": {"Mg": 1.16, "Ti": null}, "mean_basin_volumes_Å3": {"Mg": 9.3, "Ti": 22.7}, "electrons_outside_the_atoms_per_formula_unit": null}, "ground_state": {"method": "r²SCAN", "program": "our DFT code", "energy_above_hull_meV_per_atom": 32, "magnetic_order": "none"}, "notes_on_the_results": {"notes": ["The density has maxima away from the nuclei, whose 0.35 electrons per formula unit belong to no atom.", "Some are so faint that a small change of the density could remove them. Ti has −0.41 e with them and about −0.58 without, so its charge is not settled.", "The basins leave out 3% of the cell, where the density is under 0.001 electrons per bohr³ or belongs to no atom.", "The remaining notes are on the crystal's structure and ground state.", "The crystal's relaxation began in space group Fmmm with 3 atoms in the primitive cell, and ended within 0.03 Å of the higher symmetry of space group I4/mmm.", "Learned potentials relaxed some other structures of this formula and put them higher, and DFT didn't calculate them, so one may still be lower."]}, "run_times": {"this_property": ["Our DFT code, r²SCAN single point with Bader charges (3 atoms, 3,888 k-points): 36 s on 4 vCPUs (AMD EPYC)."]}}